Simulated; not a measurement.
{"formula": "Cs2TeBr6", "space_group": "Fm-3m", "property": "Seebeck coefficient against doping and temperature", "of": {"carriers": "holes"}, "method": {"name": "Boltzmann equation at a constant relaxation time, on HSE06's bands with spin–orbit coupling, as our own script fitted them to its levels and r²SCAN's", "program": "The DFT code and BoltzTraP2 26.3.1", "known_error": "In our only tests with gaps over 1 eV in r²SCAN, on three oxides and TiCoSb, whose gaps reach 2.2 eV, it fell short of all 14 measured coefficients, typically by a third."}, "notes": ["BoltzTraP2 interpolated the bands from 98 k-points that symmetry leaves distinct, and misses further points near the edges by about 1 meV.", "Each mass is that of one parabolic band with as many holes and the same conductivity or Seebeck coefficient.", "While one sign of carrier conducts, the coefficient depends on how the relaxation time changes with energy, and not on its length. The second set of values has scattering in proportion to the density of states, which in doped crystals missed measurements by more, nearly always falling short, and sometimes had the wrong sign.", "The highest power factor is sought among the dopings of 10¹⁷ to 10²¹ per cm³ that give the coefficient the carriers' own sign, and leave the Fermi level within 0.5 eV of the gap.", "Doping only moves the Fermi level in the static crystal's bands, which is crude at 10²¹ per cm³. Phonon drag and polarons are left out, and whether the crystal can be so doped or so heated isn't calculated.", "The remaining notes are on the crystal's structure and ground state.", "The gap of a halide in r²SCAN+rVV10 is typically 25 to 35% too narrow, by our tests."], "structure": {"cell": {"a": 10.866}, "sites": [["Cs", "8c", 0.25, 0.25, 0.25], ["Te", "4a", 0, 0, 0], ["Br", "24e", 0.2499, 0, 0]], "relaxed_in": "r²SCAN+rVV10", "starting_structure": "a measured one from the Crystallography Open Database"}, "values": {"net_doping_per_cm3": [1e+18, 1e+19, 1e+20, 1e+21], "seebeck_coefficient_microvolt_per_K": {"300 K": [696, 498, 299, 95], "600 K": [735, 536, 337, 132], "900 K": [752, 554, 355, 149]}, "seebeck_coefficient_with_scattering_by_density_of_states_microvolt_per_K": {"300 K": [710, 512, 313, 110], "600 K": [755, 556, 357, 154], "900 K": [781, 583, 384, 182]}, "conductivity_over_relaxation_time_1e18_per_ohm_m_s": {"300 K": [0.016, 0.16, 1.6, 16], "600 K": [0.015, 0.15, 1.5, 14], "900 K": [0.014, 0.14, 1.4, 13]}, "fermi_level_below_the_valence_band_top_eV": {"300 K": [-0.16, -0.1, -0.04, 0.05], "600 K": [-0.35, -0.24, -0.11, 0.04], "900 K": [-0.56, -0.38, -0.2, 0.01]}, "conductivity_mass_in_electron_masses": {"300 K": [1.7, 1.7, 1.7, 1.8], "600 K": [1.9, 1.9, 1.9, 2.0], "900 K": [2.0, 2.0, 2.1, 2.2]}, "seebeck_mass_in_electron_masses": {"300 K": [4.8, 4.8, 4.7, 3.4], "600 K": [3.2, 3.2, 3.2, 2.5], "900 K": [2.5, 2.5, 2.4, 2.0]}, "highest_power_factor_over_relaxation_time_1e10_W_per_m_K2_s": {"300 K": 20, "600 K": 28, "900 K": 31}, "doping_at_that_power_factor_per_cm3": {"300 K": 4e+20, "600 K": 5e+20, "900 K": 6e+20}, "seebeck_coefficient_at_that_power_factor_microvolt_per_K": {"300 K": 184, "600 K": 188, "900 K": 192}, "gap_of_these_bands_eV": 2.41}, "ground_state": {"method": "r²SCAN+rVV10", "program": "dft", "energy_above_hull_meV_per_atom": 0, "magnetic_order": "none"}, "notes_on_the_results": {"notes": ["The bands are r²SCAN's, corrected by a fit to HSE06's own levels at 46 k-points. Near the edges the fit misses a point that is left out of it by about 1 meV, on average.", "The bands have a gap of 2.41 eV, against a gap of 2.03 eV in r²SCAN with spin–orbit coupling.", "Within 0.3 eV of their top, the valence bands have maxima at W (one valley). Valleys with a barrier of under 15 meV between them count as one."]}, "run_times": {"this_property": ["r²SCAN single point, 2 runs (9 atoms): 5 s (3×3×3 k-mesh) and 6 s (5×5×5 k-mesh) on 4 vCPUs (AMD EPYC).", "r²SCAN single point with band energies, 2 runs (9 atoms, 3×3×3 k-mesh): 6 s (bands at 13 k-points) and 8 s (bands at 22 k-points) on 4 vCPUs (AMD EPYC).", "r²SCAN+SOC single point with band energies, 4 runs (9 atoms, 3×3×3 k-mesh): from 5 s (bands at 11 k-points) to 47 s (bands at 42 k-points) on 16 vCPUs, summing to 76 s.", "r²SCAN+SOC single point with band energies (9 atoms, 3×3×3 k-mesh, bands at 3 k-points): 8 s on 4 vCPUs (Intel Xeon).", "Gaussian-process model of a hybrid's correction to the bands, 3 runs: 1 s each on 4 vCPUs (AMD EPYC), summing to 3 s.", "HSE06+SOC single point with band energies, 2 runs (9 atoms, 16 k-points, light settings): 64 s (bands at 19 k-points) and 66 s (bands at 24 k-points) on 16 vCPUs (AMD EPYC).", "BoltzTraP2, band interpolation and Boltzmann transport (9 atoms, 8 bands, 98 irreducible k-points): 4 s on 4 vCPUs (AMD EPYC).", "BoltzTraP2, band interpolation and search for valleys (9 atoms, 8 bands, 98 irreducible k-points): 3 s on 4 vCPUs (AMD EPYC).", "Together these used 58 vCPU-minutes."]}}